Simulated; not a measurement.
{"formula": "InAlCrF6", "space_group": "C2", "property": "magnetocrystalline anisotropy and orbital moments", "method": {"name": "r²SCAN with spin–orbit coupling, in the projected form, by second variation", "program": "dft", "known_error": "Our tests hardly cover such a crystal, and so don't give its error. r²SCAN has no unique form for spins that can tilt. On 60 random magnets with small cells, in the DFT code but with older PAW data and coarser k-meshes, the spin–orbit part in its multicollinear form, which we trust less, differed from the projected form's by a median of 21%, and had the other sign for 6. In the projected form, second variation came within 10% of self-consistent runs for 56 of the 58 of those that had both."}, "notes": ["These values belong to the calculated collinear order, which may well not be the real one, and another order would have others.", "The anisotropy field is 2K/M, the magnetic hardness is √(K/μ₀M²), and the bound on the energy product is for a coercivity as large as that field.", "None of the insulators with first-row d³ or high-spin d⁵ ions that we set against measurement had a measured anisotropy over 0.3 meV per magnetic atom. Where the calculated one was larger, PBE and r²SCAN have differed by as much as a factor of two or three.", "The anisotropy is for 0 K, and includes the dipolar energy. We haven't tested the orbital moments against measurements.", "The remaining notes are on the crystal's structure and ground state.", "In our tests on five chlorides and bromides, the gap in r²SCAN with a U was up to 1.5 eV too narrow. We have tested no fluoride, whose gap may be several eV too narrow.", "r²SCAN+U can choose the wrong magnetic order, or give one to a crystal that really has none."], "caution": "Some of these results are doubtful; see the notes after them.", "values": {"anisotropy_constant_MJ_per_m3": 0.49, "anisotropy_energy_meV_per_magnetic_atom": 0.44, "easy_axis": "[1 0 −0.89]", "direction_is_clear_of_the_known_error": null, "anisotropy_field_T": 3.8, "magnetic_hardness_parameter": 2.43, "bound_on_the_energy_product_kJ_per_m3": 21, "spin_magnetisation_T": 0.32, "orbital_moments_μB": {"spins along [1 0 −0.89]": {"Cr": -0.035}, "spins along b": {"Cr": -0.011}}}, "structure": {"cell": {"a": 5.537, "b": 8.86, "c": 5.88, "beta": 91.19}, "sites": [["In", "2a", 0, 0, 0], ["Al", "2b", 0, 0.3226, 0.5], ["Cr", "2b", 0, 0.6607, 0.5], ["F", "4c", 0.1165, 0.4801, 0.6758], ["F", "4c", 0.1304, 0.189, 0.6928], ["F", "4c", 0.2144, 0.816, 0.6516]], "relaxed_in": "r²SCAN+U (U = 1 eV on Cr)", "starting_structure": "a calculated one from the Alexandria database"}, "ground_state": {"method": "r²SCAN+U", "program": "dft", "energy_above_hull_meV_per_atom": 105, "magnetic_order": "ferromagnetic", "kind_of_order_is_decided_in_this_method": false}, "notes_on_the_results": {"notes": ["These values may be far off, even in sign, since it is an insulator whose Cr has 4 of one spin's d orbitals, and none of the other's, over 80% full.", "Spin–orbit coupling is added to the collinear state by second variation. In r²SCAN the spin moments within atomic spheres are Cr 3.14 μB. This calculation leaves out the U, so its moments and gap differ from the ground state's. Without spin–orbit coupling, and on a rough k-mesh, the gap is about 1.6 eV.", "The easiest direction comes out as [1 0 −0.89]. Spins along b cost 0.44 meV per magnetic atom more, and along [101], the hardest, 0.45. The barrier between the first two is K = 0.49 MJ/m³.", "In meV per magnetic atom, the energy along b less that along [1 0 −0.89] is made of +0.45 from spin–orbit coupling in second variation and −0.01 from the dipolar fields between the atoms (without a sample's shape). Half the change in each element's spin–orbit energy is In +0.00, Al +0.00, Cr +0.46, F −0.01. That splits what two elements cause together equally between them, and would add up to the first part if second order were exact.", "Orbital moments are means over a site's atoms, projected on orthogonalised (Löwdin) atomic orbitals, in second variation, and positive where parallel to the atom's spin.", "The dipolar part is summed over the spin density of the run without spin–orbit coupling. It leaves out each atom's field on itself, taking an atom to be all the points that lie nearest to it. With touching spheres as the atoms, it would be +0.02 meV per magnetic atom, in place of −0.01.", "In its projected form, r²SCAN sees the spin density only along the direction that is being tested, so a tilt of the spins away from that direction has no exchange field.", "The finest k-mesh has 504 points, with a smearing of 0.05 eV. The directions are compared by their free energies at that smearing. The PAW data and the cutoff, of 627 eV, are the defaults of the DFT code.", "The remaining notes are on the crystal's structure and ground state.", "The magnetic order is undecided, since the lowest states are too close to rank with confidence.", "The gap depends on the order: in r²SCAN+U and on the same k-points, another state, with opposed spins and no net moment, has a gap that is 0.07 eV wider."]}, "run_times": {"this_property": ["r²SCAN single point (9 atoms, 63 k-points, spin-polarised): 15 s on 4 vCPUs (Intel Xeon).", "NumPy and SciPy, dipolar sum over the spin density: 5 s on 4 vCPUs (Intel Xeon).", "r²SCAN single point with force-theorem magnetic anisotropy, continued from the converged state (9 atoms, 63 k-points, 504-point k-mesh for the non-self-consistent bands, spin-polarised): 1.8 min on 4 vCPUs (Intel Xeon).", "Together these used 8.4 vCPU-minutes."]}}